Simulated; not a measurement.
{"formula": "NiPuCl6", "space_group": "C2/m", "property": "relaxed structure and formation energy", "method": {"name": "r²SCAN+U+rVV10 (U = 2.4 eV on Ni)", "program": "dft", "known_error": "On oxides and halides with a U in our tests, it missed measured formation enthalpies by 0.03 eV per atom and volumes by 2% on average."}, "notes": ["A learned potential took the relaxation's first steps, and DFT finished it. No distortion of lower symmetry was looked for, except any that an order of spins or orbitals brings, so the crystal may be unstable against one.", "The values with spin–orbit coupling rest on a further run, with no atom moved and the spins started along c. All the others leave it out. With Pa to Cm we haven't tested the coupling's effect on the formation energy against measurement, and it can differ much between functionals and between programs.", "The hull is built from a list of measured and predicted phases of these elements, in the same method. Most of those were relaxed by a learned potential and then loosely by DFT, which in a few left the potential's cell as it was.", "The energies of the metals with a U, and of O₂, F₂ and Cl₂, each have a shift that is fitted to measured formation enthalpies.", "The density takes Pu's mass number as 244.", "A label such as Cl1 counts that element's sites, in the structure's order.", "Our list of phases has no other structure of this formula, so none was compared.", "A partly filled 5f shell has several states in r²SCAN, and a calculation can end in one that is up to 0.1 eV per atom above the lowest, with another gap and another ranking of the magnetic orders.", "The moments on plutonium are the spins alone, without the orbital moment, which opposes the spin and is usually as large or larger. The real moments on plutonium, and their order, may be quite different, or they may vanish.", "Plutonium has no stable isotope, so this crystal is radioactive.", "Its gap is called direct or indirect in the zone of the magnetic cell, which is twice as large as the crystal's primitive cell and folds its bands. r²SCAN puts the filled 5f levels of plutonium too high and the empty ones too low, so the real gap may be much wider than r²SCAN's, as it was by 1.5 to 2 eV in our tests of three dioxides.", "r²SCAN+U+rVV10 can choose the wrong magnetic order, or give one to a crystal that really has none."], "structure": {"cell": {"a": 6.253, "b": 10.775, "c": 6.211, "beta": 107.36}, "sites": [["Ni", "2a", 0, 0, 0], ["Pu", "2d", 0, 0.5, 0.5], ["Cl", "4i", 0.2475, 0, 0.761], ["Cl", "8j", 0.2261, 0.1571, 0.2343]], "relaxed_in": "r²SCAN+U+rVV10 (U = 2.4 eV on Ni)", "before_relaxation": {"source": "a calculated one from the Alexandria database", "space_group": "C2/m", "cell": {"a": 6.217, "b": 12.429, "c": 6.214, "beta": 108.2}, "sites": [["Ni", "2a", 0, 0, 0], ["Pu", "2d", 0, 0.5, 0.5], ["Cl", "4i", 0.2459, 0, 0.7571], ["Cl", "8j", 0.2291, 0.1383, 0.2314]]}}, "values": {"formation_energy_eV_per_atom": -1.612, "energy_above_hull_meV_per_atom": 66, "band_gap_eV": 1.08, "gap_is_direct": false, "least_direct_gap_eV": 1.16, "density_g_per_cm3": 4.29, "volume_Å3_per_atom": 24.97, "magnetic_order": "antiferromagnetic", "kind_of_order_is_decided_in_this_method": true, "net_moment_μB_per_formula_unit": 0.0, "formation_energy_with_spin_orbit_eV_per_atom": -1.625, "band_gap_with_spin_orbit_eV": 1.11, "dimensions_of_bonding": 2, "is_polar": false, "nearest_neighbours_Å": {"Ni–Cl": 2.4, "Pu–Cl": 2.58}, "neighbours": {"Ni": "6 Cl (4 at 2.40 and 2 at 2.44 Å) [NiCl₆ octahedron]", "Pu": "6 Cl (2 at 2.58 and 4 at 2.61 Å) [PuCl₆ octahedron, angles 81 to 99°]", "Cl1": "1 Ni at 2.44 Å and 1 Pu at 2.58 Å", "Cl2": "1 Ni at 2.40 Å and 1 Pu at 2.61 Å"}, "shortest_distances_of_other_pairs_Å": {"Ni–Pu": 3.69}, "lowest_mixture_of_other_formulas": [{"formula": "PuCl4", "space_group": "C2/c", "share_of_atoms": 0.625, "formation_energy_eV_per_atom": -2.061, "structure_is_by_analogy": true}, {"formula": "NiCl2", "space_group": "R-3m", "share_of_atoms": 0.375, "formation_energy_eV_per_atom": -1.039, "structure_is_from": "the Materials Project"}], "energy_above_that_mixture_meV_per_atom": 66}, "notes_on_the_results": {"notes": ["Through its 6 Cl, Ni shares edges with 2 Pu, and corners with 2 Pu. Through its 6 Cl, Pu shares edges with 2 Ni, and corners with 2 Ni.", "The strongest bonds, judged by their lengths, form layers, and the shortest contact between those is Cl–Cl at 3.62 Å.", "The formation energy is relative to Ni's fitted energy, distorted δ-Pu (not its usual form, antiferromagnetic in r²SCAN+rVV10, unlike the real metal) and Cl₂'s fitted energy.", "Occupations of the d shells' natural orbitals, out of 1 for each spin, with U = 2.4 eV on Ni: Ni, majority 1.00 × 4, 0.99 and minority 1.00 × 2, 0.99, 0.19, 0.15."]}, "run_times": {"relaxation_and_ground_state": ["The learned potential PET-OMat, first guess at the structure, which DFT may not use (8 atoms): 10 s on 4 vCPUs (Intel Xeon).", "r²SCAN+U+rVV10 single point, 4 runs (8 atoms, spin-polarised): from 52 s to 2.3 min (both of those: 96 k-points, light settings) on 4 vCPUs (Intel Xeon), summing to 7.0 min.", "r²SCAN+U+rVV10 single point, 17 runs (spin-polarised): from 21 s (8 atoms, 128 k-points, light settings) to 7.9 min (16 atoms, 108 k-points) on 16 vCPUs, summing to 27 min.", "r²SCAN+U+rVV10 relaxation, 8 runs (spin-polarised): from 58 s (8 atoms, 60 k-points, 2 steps) to 25 min (16 atoms, 48 k-points, 12 steps) on 16 vCPUs (Intel Xeon), summing to 64 min.", "r²SCAN+U+rVV10 relaxation (16 atoms, 108 k-points, spin-polarised, 7 steps): 14 min on 32 vCPUs (Intel Xeon).", "r²SCAN+U+rVV10 single point with band energies, 4 runs (16 atoms, spin-polarised): from 77 s (24 k-points, bands at 15 k-points) to 4.1 min (32 k-points, bands at 72 k-points) on 16 vCPUs (Intel Xeon), summing to 11 min.", "r²SCAN+U+rVV10+SOC single point with band energies (16 atoms, 24 k-points, bands at 15 k-points): 4.8 min on 16 vCPUs (Intel Xeon).", "Together these used 36 vCPU-hours."]}}